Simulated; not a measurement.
{"material": "amorphous SiO₂/largely crystalline HfO₂ with an oxide layer of 75% Ca and 25% V", "family": "dipole layers between amorphous silica and largely crystalline hafnia", "design": {"dopant": "Ca", "codopant": "V", "share": 25}, "added_cations_1e14_per_cm2": {"Ca": 5.44, "V": 1.81}, "method": "Learned potentials made this structure. NEP89 quenched the two films, and PET-MAD relaxed them, and then, with every mass set to 25 u, melted the middle of the stack at 5000 K, held it at 3200 K for 4.5 ps, cooled it to 1400 K in 9 ps and then to 100 K, and relaxed it. r²SCAN at 500 eV (PAW, Γ point, dipole correction) then relaxed it for up to 12 steps, towards 0.12 eV/Å. Atoms tagged 0 stayed where the potentials put them, and those tagged 2 moved as one body. The undoped stacks' and crystalline oxides' values were calculated beforehand in the DFT code, with the same PAW files. A threshold shift is the vacuum step of a blank, which is the same stack with a layer of HfO₂, less this stack's.", "check_against_measurements": "This method missed its check: for six elements, differences between mean shifts were 0.32 V off, where 0.25 was allowed and predicting no change gives 0.44. That supports a large change's direction, and not its size. The other quantities are unchecked. No measured shift was compared for Ca. No measured shift was compared for V.", "limits": "There is no silicon channel, gate metal or fixed charge, and the layer was put at the interface by hand. The potentials have no explicit long-range electrostatics. PET-MAD's energies favour large dipoles more than r²SCAN's do, so it probably exaggerates differences between layers. The slab's free faces can set its gap. The melt's height is fixed by an assumed volume for each oxide, which the added thickness mostly repeats.", "note": "This is one small glass. Its step scatters from glass to glass by 0.6 to 1.2 V, depending on the layer, so only the mean of many is a prediction. A state's shares are as the DFT code divides it among the atoms, and another division would give other shares.", "zero_of_the_shifts": "The blank only adds HfO₂ to HfO₂, which should shift nothing, yet its vacuum step lies 0.26 ± 0.05 V from that of the stack with no layer, for an unknown cause. So the zero of these shifts is unsure by about that much, and those from the blank were mostly more negative than the measured ones.", "threshold_shift_of_all_cells_V": {"mean": -0.585, "standard_error": 0.078, "cells": 127, "mean_from_the_stack_with_no_layer": -0.326}, "r2SCAN": {"vacuum_step_hafnia_less_silica_eV": -1.878, "slab_gap_eV": 2.451, "highest_filled_state_shares": {"Si": 0.04, "O": 0.94, "Hf": 0.0, "Ca": 0.02, "V": 0.0}, "lowest_empty_state_shares": {"Si": 0.0, "O": 0.26, "Hf": 0.02, "Ca": 0.02, "V": 0.7}, "threshold_shift_V": 0.037, "largest_force_left_eV_per_angstrom": 0.171, "dopants": {"Ca": {"effective_coordination_number": 4.32, "oxygen_bond_angstrom": 2.324, "share_of_its_oxygens_on_Si": 0.55, "share_of_its_oxygens_on_Hf": 0.4}, "V": {"effective_coordination_number": 3.79, "oxygen_bond_angstrom": 1.726, "share_of_its_oxygens_on_Si": 0.12, "share_of_its_oxygens_on_Hf": 0.5}}, "Si_O_Si_bridges": 44, "oxygens_on_one_Si": 9, "O_O_bonds": 0}, "structure_from_the_learned_potentials": {"cell_angstrom": [10.5, 10.5, 29.0], "elements": "Si O O O O Si Si O O O Si O Si O O Si Si O Si Si O O O O O O O Si O O Si O O O O O O O Si O Si Si O O Si O Si O O O O Si O O O O Si O O O Si O O Si O O Si O O Si Si Si O O O O Hf O O Hf Hf O O O O O Hf O O O O O Hf O O O Hf O O O O O O Hf O O Hf Hf Hf O O O O O Hf O O Hf Hf Hf O O Hf O O Hf O O O O Hf Hf O O Hf O Hf O Hf Hf O Hf Hf O Ca O Ca V Ca O O O Ca O O O Ca Ca O O V O O", "tags": "1111101001001000110101010100110100111100100110101001001000011110010110111121112112111211121211222122111121221212211111122222212121221122221222221111111111111111111", "positions_angstrom": [[8.993, 0.293, 16.375], [7.357, 9.456, 12.188], [1.316, 8.268, 11.508], [5.167, 0.269, 12.091], [2.37, 2.496, 17.814], [1.683, 9.349, 5.903], [9.162, 6.893, 9.557], [3.358, 4.165, 8.499], [4.925, 0.256, 5.66], [8.606, 8.195, 10.31], [9.61, 0.079, 6.087], [5.833, 0.377, 8.127], [2.692, 1.701, 11.325], [0.012, 7.313, 8.779], [5.95, 8.423, 5.331], [5.747, 9.278, 8.397], [7.799, 2.323, 9.951], [1.466, 2.75, 11.285], [7.364, 8.308, 6.175], [6.326, 3.894, 11.902], [2.105, 6.207, 7.746], [9.096, 3.022, 10.703], [8.967, 1.576, 5.909], [8.617, 1.648, 15.616], [4.511, 8.769, 7.452], [5.746, 9.212, 10.015], [7.072, 8.589, 7.759], [4.584, 9.181, 5.858], [7.311, 0.877, 10.485], [2.09, 0.306, 11.888], [1.116, 0.447, 8.208], [3.62, 2.28, 12.508], [8.209, 4.13, 6.599], [3.106, 8.949, 5.18], [9.158, 7.873, 12.98], [2.524, 5.179, 12.247], [6.627, 3.39, 10.35], [4.73, 1.19, 14.65], [8.014, 2.541, 6.831], [8.266, 6.064, 8.5], [8.845, 8.885, 11.782], [0.682, 6.831, 7.375], [0.907, 7.991, 6.296], [9.946, 10.081, 11.626], [6.361, 10.23, 11.151], [1.533, 2.036, 8.193], [4.929, 1.54, 13.11], [8.243, 2.182, 8.403], [1.37, 4.99, 9.965], [2.145, 10.183, 7.215], [6.48, 2.259, 6.424], [1.015, 9.773, 11.175], [10.131, 0.107, 7.645], [10.202, 5.732, 6.719], [6.182, 2.544, 12.797], [7.892, 6.78, 6.006], [8.597, 5.654, 6.95], [3.987, 2.076, 7.233], [8.492, 9.428, 5.768], [9.322, 5.796, 10.719], [1.406, 4.327, 11.444], [3.627, 6.296, 10.101], [5.145, 4.947, 11.705], [5.31, 1.259, 6.865], [0.48, 10.253, 5.209], [3.441, 1.833, 9.871], [3.064, 2.584, 8.431], [1.189, 10.273, 9.64], [4.095, 7.221, 12.703], [2.675, 5.5, 9.066], [3.909, 6.015, 11.722], [9.113, 4.428, 11.509], [1.045, 7.521, 17.559], [5.852, 6.834, 15.508], [1.991, 9.284, 22.006], [7.706, 9.773, 16.221], [3.977, 9.465, 18.194], [5.531, 5.429, 18.275], [8.989, 9.284, 22.005], [0.185, 9.362, 18.406], [1.938, 6.666, 19.697], [3.741, 8.958, 23.819], [1.766, 6.747, 15.001], [0.025, 4.52, 12.385], [0.14, 0.155, 20.07], [1.986, 1.311, 21.805], [0.128, 4.234, 18.453], [0.373, 2.668, 19.758], [3.761, 5.446, 20.159], [5.49, 4.032, 22.005], [8.978, 3.011, 18.091], [8.991, 4.036, 22.008], [5.445, 6.816, 19.681], [5.618, 4.555, 14.234], [3.739, 1.265, 23.759], [0.239, 6.517, 23.77], [3.741, 10.397, 22.288], [7.28, 2.714, 19.976], [7.24, 6.516, 23.764], [1.991, 4.036, 22.003], [0.174, 5.414, 20.158], [7.272, 0.168, 20.107], [3.846, 0.16, 20.06], [5.511, 1.578, 19.714], [0.242, 3.706, 23.818], [3.514, 7.887, 19.423], [5.49, 7.811, 23.395], [0.239, 10.399, 22.289], [7.242, 4.198, 18.523], [7.238, 3.706, 23.82], [7.206, 7.957, 19.993], [0.239, 8.959, 23.818], [8.988, 1.312, 21.808], [2.012, 10.358, 18.267], [3.781, 4.087, 18.359], [5.614, 8.216, 18.11], [0.323, 7.964, 19.93], [9.036, 1.643, 19.71], [8.965, 6.882, 19.741], [8.989, 7.812, 23.396], [8.991, 6.563, 21.811], [3.741, 6.516, 23.767], [5.489, 2.56, 23.394], [5.487, 1.311, 21.808], [0.239, 1.266, 23.761], [2.109, 1.476, 19.598], [7.238, 8.957, 23.819], [0.328, 4.712, 16.403], [5.488, 6.559, 21.811], [2.006, 5.151, 18.364], [8.99, 2.56, 23.394], [1.989, 7.813, 23.399], [3.523, 9.442, 16.301], [7.233, 5.456, 20.178], [0.24, 5.151, 22.296], [5.491, 9.282, 22.003], [3.741, 5.149, 22.294], [7.24, 1.264, 23.766], [7.231, 9.375, 18.481], [7.24, 5.148, 22.293], [1.988, 6.563, 21.814], [1.99, 2.56, 23.391], [7.241, 10.398, 22.292], [3.74, 3.706, 23.819], [7.73, 7.98, 14.734], [8.927, 0.37, 18.086], [2.278, 0.781, 16.084], [0.6, 6.478, 16.184], [6.223, 1.642, 16.174], [7.792, 4.519, 12.455], [0.018, 10.227, 16.305], [8.939, 8.296, 18.206], [0.672, 6.888, 12.973], [5.608, 0.287, 18.064], [4.07, 4.572, 16.351], [8.963, 5.5, 18.272], [3.858, 7.754, 14.804], [8.978, 3.823, 15.391], [9.658, 6.883, 15.472], [7.069, 4.233, 16.39], [5.609, 5.12, 15.729], [5.57, 2.878, 18.107], [3.764, 2.7, 19.943]]}, "structure_after_r2SCAN": {"cell_angstrom": [10.5, 10.5, 29.0], "elements": "Si O O O O Si Si O O O Si O Si O O Si Si O Si Si O O O O O O O Si O O Si O O O O O O O Si O Si Si O O Si O Si O O O O Si O O O O Si O O O Si O O Si O O Si O O Si Si Si O O O O Hf O O Hf Hf O O O O O Hf O O O O O Hf O O O Hf O O O O O O Hf O O Hf Hf Hf O O O O O Hf O O Hf Hf Hf O O Hf O O Hf O O O O Hf Hf O O Hf O Hf O Hf Hf O Hf Hf O Ca O Ca V Ca O O O Ca O O O Ca Ca O O V O O", "tags": "1111101001001000110101010100110100111100100110101001001000011110010110111121112112111211121211222122111121221212211111122222212121221122221222221111111111111111111", "positions_angstrom": [[9.585, 0.416, 15.924], [7.505, 9.37, 12.205], [1.544, 8.272, 11.417], [5.349, 0.178, 12.109], [2.665, 2.901, 17.538], [1.683, 9.349, 5.903], [9.199, 6.819, 9.572], [3.358, 4.165, 8.499], [4.925, 0.256, 5.66], [8.691, 8.092, 10.392], [9.61, 0.079, 6.087], [5.833, 0.377, 8.127], [2.823, 1.685, 11.315], [0.012, 7.313, 8.779], [5.95, 8.423, 5.331], [5.747, 9.278, 8.397], [7.962, 2.28, 10.0], [1.645, 2.779, 11.366], [7.364, 8.308, 6.175], [6.535, 3.938, 12.132], [2.105, 6.207, 7.746], [9.36, 2.897, 10.679], [8.967, 1.576, 5.909], [9.212, 1.77, 15.178], [4.511, 8.769, 7.452], [5.842, 9.188, 10.014], [7.072, 8.589, 7.759], [4.584, 9.181, 5.858], [7.482, 0.807, 10.492], [2.194, 0.311, 11.9], [1.116, 0.447, 8.208], [3.824, 2.226, 12.464], [8.209, 4.13, 6.599], [3.106, 8.949, 5.18], [9.428, 7.762, 13.013], [2.756, 5.203, 12.221], [6.899, 3.359, 10.561], [4.909, 1.165, 14.603], [8.014, 2.541, 6.831], [8.266, 6.064, 8.5], [8.991, 8.772, 11.85], [0.682, 6.831, 7.375], [0.907, 7.991, 6.296], [10.084, 9.984, 11.7], [6.546, 10.148, 11.14], [1.533, 2.036, 8.193], [5.127, 1.485, 13.054], [8.243, 2.182, 8.403], [1.429, 5.007, 10.02], [2.145, 10.183, 7.215], [6.48, 2.259, 6.424], [1.132, 9.764, 11.168], [10.131, 0.107, 7.645], [10.202, 5.732, 6.719], [6.409, 2.46, 12.915], [7.892, 6.78, 6.006], [8.597, 5.654, 6.95], [3.987, 2.076, 7.233], [8.492, 9.428, 5.768], [9.406, 5.658, 10.655], [1.596, 4.357, 11.486], [3.728, 6.273, 9.999], [5.307, 4.837, 11.522], [5.31, 1.259, 6.865], [0.48, 10.253, 5.209], [3.496, 1.81, 9.841], [3.064, 2.584, 8.431], [1.207, 10.324, 9.657], [4.43, 7.25, 12.404], [2.675, 5.5, 9.066], [4.15, 5.966, 11.564], [9.329, 4.312, 11.476], [1.921, 7.811, 17.263], [6.517, 6.896, 15.189], [2.63, 9.39, 21.514], [8.272, 9.921, 15.829], [4.579, 9.57, 17.777], [6.196, 5.569, 17.752], [9.628, 9.39, 21.513], [0.829, 9.475, 17.927], [2.538, 6.876, 19.19], [4.38, 9.063, 23.327], [2.836, 6.714, 14.849], [0.22, 4.528, 12.415], [0.792, 0.254, 19.596], [2.626, 1.417, 21.313], [0.89, 4.202, 17.951], [0.94, 2.771, 19.446], [4.362, 5.528, 19.618], [6.129, 4.138, 21.513], [9.656, 3.113, 17.645], [9.63, 4.142, 21.516], [6.098, 6.939, 19.184], [6.102, 4.723, 13.739], [4.379, 1.371, 23.267], [0.878, 6.623, 23.278], [4.381, 10.502, 21.796], [7.897, 2.831, 19.472], [7.879, 6.622, 23.272], [2.63, 4.141, 21.511], [0.897, 5.5, 19.621], [7.897, 0.285, 19.638], [4.453, 0.283, 19.604], [6.131, 1.699, 19.219], [0.882, 3.812, 23.326], [4.209, 8.019, 19.068], [6.129, 7.917, 22.903], [0.878, 10.504, 21.797], [7.921, 4.308, 18.022], [7.878, 3.812, 23.328], [7.869, 8.056, 19.492], [0.878, 9.065, 23.326], [9.627, 1.418, 21.316], [2.623, 10.611, 17.77], [4.4, 4.247, 17.922], [6.249, 8.349, 17.642], [0.88, 8.096, 19.496], [9.658, 1.761, 19.251], [9.612, 6.954, 19.219], [9.628, 7.918, 22.904], [9.63, 6.669, 21.319], [4.38, 6.621, 23.275], [6.128, 2.666, 22.902], [6.127, 1.417, 21.316], [0.879, 1.371, 23.269], [2.67, 1.616, 19.182], [7.877, 9.063, 23.327], [1.05, 4.678, 15.924], [6.127, 6.665, 21.319], [2.644, 5.505, 17.665], [9.629, 2.666, 22.902], [2.628, 7.919, 22.907], [4.046, 9.437, 15.935], [7.88, 5.55, 19.677], [0.88, 5.256, 21.804], [6.13, 9.388, 21.511], [4.38, 5.255, 21.802], [7.88, 1.37, 23.274], [7.857, 9.513, 18.029], [7.88, 5.253, 21.801], [2.628, 6.669, 21.322], [2.629, 2.666, 22.899], [7.88, 10.504, 21.8], [4.379, 3.812, 23.327], [8.679, 7.789, 15.108], [9.569, 0.481, 17.631], [2.819, 0.754, 15.539], [1.698, 6.436, 16.001], [6.8, 1.788, 15.651], [8.145, 4.354, 12.568], [0.583, 10.289, 15.816], [9.566, 8.383, 17.646], [1.155, 7.006, 13.044], [6.209, 0.408, 17.596], [4.712, 4.606, 15.911], [9.61, 5.606, 17.74], [4.785, 8.121, 14.298], [9.7, 3.902, 14.784], [10.808, 7.002, 15.234], [7.701, 4.337, 15.839], [6.211, 5.212, 15.309], [6.179, 3.022, 17.623], [4.383, 2.8, 19.414]]}, "run_times": ["melt and quench of 2 cells with the learned potential PET-MAD, 64 runs (163 atoms): 2,409 to 5,309 s each on 4 vCPUs (AMD EPYC, Intel Xeon).", "r²SCAN relaxation, 127 runs (163 atoms): 123 to 1,104 s each on 16 vCPUs (AMD EPYC, Intel Xeon).", "HSE06 single point, 4 runs (163 atoms): 705 to 958 s each on 16 vCPUs (AMD EPYC, Intel Xeon)."]}